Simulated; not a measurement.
{"formula": "GaAlO3", "space_group": "R32", "property": "point defect", "of": {"defect": "interstitial Ga"}, "method": {"name": "r²SCAN supercell at one k-point, searched from several starting structures in PBEsol, corrected for its size, and set against HSE06's band edges, with the energies of the states that are stable or nearly so from a larger supercell of 190 atoms", "program": "VASP 6.6.1, with our DFT code for the band edges and the permittivity, and pydefect 0.10.1 for the correction", "known_error": "This sort of defect wasn't checked systematically, but donors' levels deeper than 0.1 eV were 0.4 eV from measured ones on average, and anion vacancies' 0.6 eV; formation energies were 0.5 eV off for Schottky and Frenkel pairs, nearly all in halides, and a like calculation of neutral oxygen vacancies was 0.8 eV off; those tests had no larger supercell."}, "notes": ["Charges from +3 to +1 were calculated, in a supercell of 80 atoms whose images lie 9.8 Å apart. There, at one mean-value k-point, away from Γ, VASP relaxed 13 defect structures with PBEsol, and then, with r²SCAN, the best at each charge that the defect held. A relaxation stops, often at its first step in the second functional, once it is predicted to gain under 4 meV more in the first or 8 meV in the second, and that gain is counted. One that runs out of steps may have up to 50 meV left. The size correction (after Kumagai and Oba) uses a static permittivity of 10.7 to 14.9 by axis.", "The remaining notes are on the crystal's structure and ground state.", "The gap in r²SCAN is typically 20 to 30% too narrow, by our tests."], "caution": "Some of these results are doubtful; see the notes after them.", "values": {"host_band_gap_eV": 6.02, "stable_charges": [3, 1], "further_charges_may_be_stable": true, "transition_levels": [{"charges": "+3/+1", "above_valence_band_eV": 4.47, "below_conduction_band_eV": 1.55}], "formation_energy_with_fermi_level_at_valence_band_top_eV": {"+3": -5.91, "+2": -1.21, "+1": 3.03}, "formation_energy_with_fermi_level_in_mid_gap_eV": 3.13, "growth_for_these_energies": {"favours_the_defect": "most", "chemical_potentials_from_elements_at_0_K_eV": {"Ga": -0.18}, "in_equilibrium_with": ["the phases into which the crystal would decompose, in its place", "solid Al₂O₃ from the Materials Project", "solid GaO from our own calculations"]}, "opposite_growth": {"chemical_potentials_from_elements_at_0_K_eV": {"Ga": -3.57}, "in_equilibrium_with": ["the phases into which the crystal would decompose, in its place", "O₂ gas at 1000 K and 1 bar", "solid Al₂O₃ from the Materials Project"], "adds_to_formation_energy_eV": 3.39}, "capture_of_a_carrier": {"charge_before": 1, "captures": "hole", "zero_phonon_line_eV": 4.24, "relaxation_energy_eV": 1.45, "mean_phonon_energy_meV": 69, "huang_rhys_factor": 20.9, "classical_barrier_to_nonradiative_capture_eV": 1.35, "emission_peak_if_radiative_eV": 2.79, "emission_width_at_300_K_eV": 0.8}}, "structure": {"cell": {"a": 4.876, "c": 13.212}, "sites": [["Ga", "6c", 0, 0, 0.1043], ["Al", "6c", 0, 0, 0.3971], ["O", "9d", 0.3165, 0, 0], ["O", "9e", 0.7055, 0, 0.5]], "relaxed_in": "r²SCAN", "starting_structure": "an ordered model of a disordered alloy, made by putting other elements into a structure from the Materials Project or the Crystallography Open Database and relaxing it with the learned potential PET-OMat"}, "ground_state": {"method": "r²SCAN", "program": "our DFT code", "energy_above_hull_meV_per_atom": 20, "magnetic_order": "none"}, "notes_on_the_results": {"notes": ["Aligned by the mean electrostatic potential, HSE06's valence-band top lies 0.85 eV below r²SCAN's, and its conduction-band bottom 0.22 eV above r²SCAN's, whose gap is 4.96 eV with the supercell's settings. Unless it is said below, a deep level stays put while those edges move, so its depth changes by that edge's shift.", "With r²SCAN, VASP also relaxed the states that are stable or nearly so in a larger supercell, of 190 atoms whose images lie 13.0 Å apart, and corrected them likewise. That changed their energies by +0.04 eV at +3, −0.14 eV at +2 and −0.29 eV at +1. The results include those changes, while the structures, the relaxation that follows a capture and any other state's energy are the first cell's. Counting from the valence-band top, the first cell alone gave (+3/+1) at 4.63 eV; (+1/0) shallow, about 0.032 eV from the conduction-band bottom by a hydrogen-like model. Not all of that is settled. A still larger cell might move (+3/+1) by up to as much again, either way.", "The level (+3/+1) takes more than one electron at once (negative U), and there the charge +2 lies 0.23 eV higher.", "At a charge of +3, it has 6 O at 1.94 Å and 1 Al at 2.35 Å. At a charge of +1, it has 6 O at 2.04 to 2.19 Å, 1 Ga at 2.12 Å and 1 Al at 2.47 Å.", "These energies put the crystal 20 meV per atom above its competing phases of other formulas, which is within the functional's error, so it is taken as level with them, which narrows the chemical potentials' range or fixes them. From its element at 0 K, whatever else that would form, it costs 0.18 eV less.", "At a charge of +1 the defect can capture a hole from the valence-band top, which frees 4.24 eV. The atoms then move, by 1.7 amu^½ Å in mass-weighted distance, and give 1.45 eV to phonons, so the emission peaks at 2.79 eV. Of that relaxation, 0.40 eV is the correction for the cell's size, mostly for the ions' polarisation beyond it. The motion and its forces are only those within the cell. By the forces that set off that motion, the phonons' mean energy is 69 meV, and so the Huang–Rhys factor is 21. That makes the band 0.75 eV wide at half its height in the cold, and 0.80 eV at 300 K. The two states' parabolas cross 1.3 eV up, which is the classical barrier to capture without light. Any error in HSE06's gap passes into these energies. This capture is at the level (+2/+1), 4.24 eV above the valence-band top and 1.78 eV below the conduction-band bottom. That isn't among the levels above, since the state at a charge of +2 misses being stable by 0.23 eV where it comes nearest. In that state, with one unpaired electron and 88% of the atoms' spin on two Ga and three O, it has 6 O at 2.00 to 2.05 Å, 1 Ga at 2.24 Å and 1 Al at 2.44 Å. Stiff modes rule the phonons' mean energy, so the Huang–Rhys factor is a lower bound. The hole is taken from its band's edge, though by this method it first traps itself in this crystal, by 0.76 eV, which would lower the zero-phonon line by as much. In our tests in GaN, this method's emission peaks were 0.15 to 0.9 eV too low.", "No run was made at a negative charge, since the search stops where PBEsol shows no level of the defect's own for more electrons, so such a state isn't ruled out. No search was made for a distortion that traps its electron on the host's atoms, and one so light is taken to stay free.", "No charge more negative than +1 was calculated. The defect may rearrange again to take more carriers, so which of those are stable isn't known.", "These numbers aren't settled, and are only for information. With the Fermi level at the valence-band top, the formation energy came out at 9.02 eV at a charge of 0. Counted from the valence-band top, the runs put the level (+1/0) at 5.99 eV.", "O₂ is taken as no richer than at 1000 K and 1 bar, and all else is at 0 K. With the Fermi level less than 1.97 eV above the valence-band top its energy is below zero, so it would form until it had pushed the Fermi level back.", "The size correction reaches 2.1 eV in the first supercell, so the energy at a charge of +3 is less sure. Each charge's spin was chosen in PBEsol, at a k-point that splits degenerate levels, so a higher one may be the true one. Only its likeliest places were calculated, so a lower one may have been missed. Only the nearest neighbours are listed, so longer bonds may be left out. HSE06 often makes so wide a gap too narrow, by a few tenths of an eV or, in the widest, by over 2 eV, so levels may lie further from one edge or both than is given, and one just inside the true gap may be missed. The edges' error also passes into the formation energies of charged states, and of those with a shallow or localised carrier."]}, "run_times": {"this_property": ["Our DFT code, r²SCAN single point (10 atoms, 100 k-points): 5 s on 4 vCPUs (AMD EPYC).", "Our DFT code, HSE06 single point with band energies (10 atoms, 4×4×4 k-mesh, bands at 3 k-points): 18 s on 16 vCPUs (AMD EPYC).", "Our DFT code, r²SCAN single point with band energies (10 atoms, 6×6×6 k-mesh, bands at 4 k-points): 8 s on 4 vCPUs (AMD EPYC).", "Our DFT code, r²SCAN DFPT Γ-point phonons, permittivity and Born charges with their ground state (10 atoms, 100 k-points, further k-points of its own for the field's response): 11 s on 16 vCPUs (AMD EPYC).", "pydefect, finite-size charge corrections, 21 runs: 2 to 3 s each on 4 vCPUs (AMD EPYC), summing to 53 s.", "Its runs, timed or not, include those on the perfect crystal, and any on an element, but not those behind its hull of competing phases."]}}